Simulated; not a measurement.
{"formula": "CaLaMo2O6", "space_group": "Pm", "property": "refractive index and optical absorption", "method": {"name": "r²SCAN+U by independent particles, moved to HSE06's gap, without excitons, local fields, phonons or spin–orbit coupling", "program": "dft", "known_error": "We have no test on magnets, and in our tests on 54 other crystals with direct gaps over 1.2 eV, it missed the refractive index measured below the gap by 3% on average."}, "notes": ["In a magnet one shift for all transitions is crude, and those within an ion's own shell, which colour many such crystals, are missing. r²SCAN+U misplaces the f levels of La, so the transitions from or to them are unreliable.", "The onsets share the error of HSE06's gap. In our one test on a magnet of a 4d or 5d metal HSE06's gap was about 2 eV wider than the measured one, and in 44 magnetic insulators of 3d metals it missed by 0.7 eV on average.", "The remaining notes are on the crystal's structure and ground state.", "The gap in r²SCAN+U may be too narrow, but a U on Mo or W can also open a gap in a crystal that is really a metal.", "r²SCAN+U can choose the wrong magnetic order, or give one to a crystal that really has none.", "With a U, an order of the d orbitals can distort a crystal far more than it really does."], "caution": "Some of these results are doubtful; see the notes after them.", "values": {"refractive_index_at_long_wavelengths": 2.39, "electronic_permittivity": 5.73, "refractive_index_at_589_nm": 2.01, "refractive_index_at_589_nm_by_polarisation": {"at 42° from c": 1.18, "along b": 2.33, "at 42° from a": 2.52}, "birefringence_at_long_wavelengths": 0.342, "birefringence_at_589_nm": 1.341, "abbe_number": null, "onset_of_direct_absorption_at_1_per_μm_eV": 1.45, "onset_above_band_gap_eV": 0.13, "onset_of_direct_absorption_at_10_per_μm_eV": 1.83, "direct_absorption_at_589_nm_per_μm": 9.3, "efficiency_of_an_ideal_solar_cell_0.5_μm_thick_by_direct_absorption_percent": 26.5}, "structure": {"cell": {"a": 5.556, "b": 8.093, "c": 5.689, "beta": 90.42}, "sites": [["Ca", "1a", 0, 0, 0], ["Ca", "1b", 0.4977, 0.5, 0.3966], ["La", "1a", 0.4814, 0, 0.4959], ["La", "1b", 0.9771, 0.5, 0.9053], ["Mo", "2c", 0.4853, 0.2493, 0.95], ["Mo", "2c", 0.9858, 0.2506, 0.4489], ["O", "1a", 0.5889, 0, 0.9151], ["O", "1a", 0.8933, 0, 0.4076], ["O", "1b", 0.0898, 0.5, 0.4852], ["O", "1b", 0.3922, 0.5, 0.9892], ["O", "2c", 0.1779, 0.1945, 0.7395], ["O", "2c", 0.2729, 0.2001, 0.2481], ["O", "2c", 0.693, 0.3013, 0.647], ["O", "2c", 0.7871, 0.3039, 0.1632]], "relaxed_in": "r²SCAN+U (U = 2.7 eV on Mo)", "starting_structure": "a guess, made by putting other elements into another crystal's structure, and relaxing or resizing it with learned potentials"}, "ground_state": {"method": "r²SCAN+U", "program": "dft", "energy_above_hull_meV_per_atom": 9, "magnetic_order": "antiferromagnetic"}, "notes_on_the_results": {"notes": ["Every transition is moved up by 0.11 eV, which makes the least direct gap 1.44 eV, as in HSE06. The band gap in HSE06 is 1.32 eV, and without phonons nothing is absorbed between the two.", "The transition across r²SCAN+U's least direct gap is weak: its Kane energy 2|p|²/m is 0.04 eV, as a mean over polarisations. No transition at that point up to 3.0 eV higher has a mean Kane energy of 1 eV.", "Some polarisation reaches 1 per μm at 1.44 eV, and at 2.47 eV all of them do, a spread of 1.04 eV. The first polarisation lies at 41° from a and the last along b, 90° apart. In between, the strongest absorption falls back to 1.5 per μm, at 2.44 eV.", "Up to 8 eV, the mean ε₂, smoothed by 0.1 eV, has peaks of 3.3 at 1.9 eV, 1.5 at 3.0 eV and 2.9 at 4.3 eV.", "Light of 589 nm lies above the direct gap, so the index there is the real part of a complex one, which we haven't tested and which can change fast with the wavelength. The mean index doesn't rise from 656 nm to 486, where it is 2.61 and 2.33, so it has no Abbe number.", "The mean indices, the absorption, its onsets and the efficiency are from n and k averaged over the three principal polarisations, whose permittivities are the eigenvalues of the complex tensor. The electronic permittivity is the mean of those eigenvalues in the static limit, and so needn't be the mean index squared. At 589 nm the three polarisations have indices of 1.18, 2.33 and 2.52, and coefficients 4πk/λ of 26, 0.19 and 1.7 per μm. The onsets that are given for single polarisations are for linear ones, which needn't be these. Where the polarisations differ much, a real film or powder can be far from their mean, depending on its grains' size and orientation. Strong transitions at lower photon energies push at least one polarisation's ε₁ near or below zero there. Local fields and those transitions' lifetimes would move and weaken that resonance, so the values at this wavelength are only rough.", "Sunlight (AM1.5G) offers 35.4 mA/cm² above the band gap of 1.32 eV, of which a film 500 nm thick on a mirror, with no reflection at its front, absorbs 28.3 by direct transitions. With only the radiative loss of a perfect absorber with that gap, a film's efficiency would be 26.5%.", "HSE06 can hold up moments and open a false gap in a compound of a 4d or 5d metal that is really a metal, as many ruthenates and molybdates are.", "The remaining notes are on the crystal's structure and ground state.", "The crystal's relaxation began in space group Pmn2_1 with 20 atoms in the primitive cell, and didn't keep that symmetry."]}, "run_times": {"this_property": ["HSE06 single point with band energies, 2 runs (40 atoms, 3×3×3 k-mesh, bands at 10 k-points, spin-polarised): 4.1 to 4.5 min each on 32 vCPUs (Intel Xeon).", "PBEsol+U single point, 2 runs (40 atoms, 8 k-points, spin-polarised): 35 to 50 s each on 4 vCPUs (Intel Xeon).", "PBEsol+U search for the lowest filling of the orbitals (40 atoms, 8 k-points, spin-polarised, light settings): 4.1 min on 16 vCPUs (Intel Xeon).", "r²SCAN+U single point with independent-particle optics (40 atoms, 90 k-points, 391 bands, k·p interpolation between the k-points, spin-polarised): 14 min on 16 vCPUs (Intel Xeon).", "r²SCAN+U single point with independent-particle optics (40 atoms, 90 k-points, 1 k-point for the optics, 159 empty bands, spin-polarised): 4.9 min on 16 vCPUs (Intel Xeon).", "Together these used 11 vCPU-hours."]}}